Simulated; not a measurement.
{"formula": "PtS2", "space_group": "R-3m", "property": "point defect", "of": {"defect": "F on S's site"}, "method": {"name": "HSE06 supercell at one k-point, with the atoms held where r²SCAN+rVV10 left them after a search in PBEsol, and corrected for its size", "program": "VASP 6.6.1, with our DFT code for the band gap and the permittivities, and pydefect 0.10.1 for the correction"}, "notes": ["Charges from +1 to −3 were calculated, in a supercell of 48 atoms whose images lie 10.2 Å apart. There, at one mean-value k-point, away from Γ, VASP relaxed 16 defect structures with PBEsol, and then, with r²SCAN+rVV10, the best at each charge that the defect held. A relaxation stops, often at its first step in the second functional, once it is predicted to gain under 4 meV more in the first or 8 meV in the second, and that gain is counted. One that runs out of steps may have up to 50 meV left. The size correction (after Kumagai and Oba) uses a static permittivity of 4.1 to 13.3 by axis.", "Only the nearest neighbours are listed, so longer bonds may be left out.", "The remaining notes are on the crystal's structure and ground state.", "The gap in r²SCAN+rVV10 is typically 20 to 30% too narrow, by our tests."], "caution": "Some of these results are doubtful; see the notes after them.", "structure": {"cell": {"a": 3.523, "c": 18.561}, "sites": [["Pt", "3a", 0, 0, 0], ["S", "6c", 0, 0, 0.4005]], "relaxed_in": "r²SCAN+rVV10", "starting_structure": "a calculated one from the Alexandria database"}, "values": {"host_band_gap_eV": 2.07}, "ground_state": {"method": "r²SCAN+rVV10", "program": "our DFT code", "energy_above_hull_meV_per_atom": 38, "magnetic_order": "none"}, "notes_on_the_results": {"notes": ["VASP then ran HSE06 on five of the defect's structures and on the perfect cell, with the atoms held. Those are the states that were stable in r²SCAN or might become so, and the hybrid hasn't tested any other charge. The valence-band top is the perfect cell's highest level, moved by r²SCAN's step from its k-point to the true top, and the gap of 2.1 eV is HSE06's by our DFT code. These values leave out spin–orbit coupling, which widens the ground state's gap by 0.03 eV.", "As the Fermi level rises through the gap, the defect's charge goes from +1 to 0, then −1, then −2. (+1/0) lies 1.23 eV above the valence-band top and 0.85 eV below the conduction-band bottom. (0/−1) lies 1.98 eV above the valence-band top and 0.09 eV below the conduction-band bottom. (−1/−2) lies 2.03 eV above the valence-band top and 0.04 eV below the conduction-band bottom.", "Counting from the valence-band top, the study from r²SCAN+rVV10's energies, in the same gap, has (+1/0) at 1.15 eV; (0/−1) at 1.76 eV.", "At a charge of +1, it has 3 Pt at 2.28 Å, where S had 3 Pt at 2.39 Å. At a charge of 0, with one unpaired electron and 76% of the atoms' spin on one Pt and one S, it has 3 Pt at 2.18 to 2.60 Å, where S had 3 Pt at 2.39 Å, and lies 0.3 Å off the site. At a charge of −1, it has 2 Pt at 2.11 to 2.43 Å, where S had 3 Pt at 2.39 Å (of which 1 Pt is now 2.69 Å away), and lies 0.3 Å off the site. At a charge of −2, with one unpaired electron and 69% of the atoms' spin on one Pt and one S, it has 1 Pt at 2.04 Å, where S had 3 Pt at 2.39 Å (of which 2 Pt are now 2.85 to 2.96 Å away), and lies 0.8 Å off the site.", "That near the conduction-band bottom, and at so high a charge, (−1/−2) may not lie in the gap at all, given the error of the correction for the cell's size.", "In r²SCAN another spin lay about as low at a charge of −1. The hybrid wasn't run with that spin, so such a charge may be more stable than it seems here.", "The charge −1 is stable by only 0.02 eV, which is within this method's error, so it may not be stable at all.", "The remaining notes are on the crystal's structure and ground state.", "The crystal lies 38 meV per atom above another structure of this formula, a measured one (COD 1541044) in space group P-3m1."], "on_the_method": {"known_error": "Twenty donors' levels were 0.13 eV from measured ones on average, but the eight deeper than 0.1 eV were 0.3 off and the worst 1.2."}}, "run_times": {"this_property": ["Our DFT code, r²SCAN single point, 2 runs (3 atoms): 3 s (196 k-points) and 5 s (578 k-points) on 4 vCPUs (AMD EPYC).", "Our DFT code, r²SCAN single point with band energies, 3 runs (3 atoms, 196 k-points): from 3 s (bands at 100 k-points) to 5 s (bands at 70 k-points) on 4 vCPUs (AMD EPYC), summing to 11 s.", "Our DFT code, HSE06 single point with band energies (3 atoms, 196 k-points, bands at 6 k-points): 31 s on 16 vCPUs (AMD EPYC).", "Our DFT code, r²SCAN single point with band energies (3 atoms, 256 k-points, bands at 4 k-points): 5 s on 4 vCPUs (AMD EPYC).", "Our DFT code, r²SCAN DFPT Γ-point phonons, permittivity and Born charges with their ground state (3 atoms, 256 k-points, further k-points of its own for the field's response): 29 s on 4 vCPUs (AMD EPYC).", "pydefect, finite-size charge corrections, 22 runs: 2 to 3 s each on 4 vCPUs, summing to 56 s.", "Its runs, timed or not, include those on the perfect crystal, and the semilocal search for the defect's structures."]}}